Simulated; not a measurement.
{"formula": "Cu2GaF6", "space_group": "Pnnm", "property": "surface energy and work function", "of": {"face": "(0 0 1)", "termination": "Cu, with 2 F at 0.29 Å beneath it as cut"}, "method": {"name": "r²SCAN on a slab", "program": "dft", "known_error": "In our r²SCAN tests on four faces of Fe and Ni, work functions were 0.25 to 1.0 eV too low, and Fe's mean surface energy matched measurement; other magnets' are untested."}, "notes": ["The slab was started in the crystal's magnetic order, and no other was tried at the face.", "The surface stress is rough: in our test on one face of a metal, it went from 0.8 to 1.9 N/m with the mesh and the thickness.", "The moments are sizes, for each element's outermost atoms, however deep those lie. Each is within a sphere whose radius is about 0.4 of its atom's shortest bond, so a change in that bond at the face changes the value by that alone.", "The cut breaks 15.1 Cu–F (1.98 Å) bonds per nm², for the two new faces together.", "The slab is bare and stoichiometric. A learned potential (PET-OMat) chose its cut and starting positions, from which r²SCAN relaxed it. A reconstruction may have been missed, and no other thickness was tried.", "The remaining notes are on the crystal's structure and ground state.", "r²SCAN can choose the wrong magnetic order, or give one to a crystal that really has none."], "caution": "The crystal's structure or ground state is in some doubt; see the notes after the results.", "values": {"surface_energy_J_per_m2": 0.51, "work_function_eV": 5.31, "tensile_surface_stress_averaged_over_directions_N_per_m": 0.8, "outer_atoms_move_out_from_slab_middle_A": {"Cu": -0.26}, "moment_within_spheres_of_topmost_atoms_μB": {"Cu": 0.24}, "their_moment_within_spheres_in_the_crystal_μB": {"Cu": 0.43}}, "structure": {"cell": {"a": 4.852, "b": 5.465, "c": 8.558}, "sites": [["Cu", "4e", 0, 0, 0.1898], ["Ga", "2c", 0, 0.5, 0], ["F", "4g", 0.1745, 0.1847, 0], ["F", "8h", 0.2326, 0.6299, 0.1565]], "relaxed_in": "r²SCAN", "starting_structure": "a calculated one from the Alexandria database", "slab": {"atoms": 36, "thickness_A": 17.1, "surface_cell": {"a": 4.85, "b": 5.46, "gamma": 90.0}}}, "ground_state": {"method": "r²SCAN", "program": "dft", "energy_above_hull_meV_per_atom": 73, "magnetic_order": "ferromagnetic", "kind_of_order_is_decided_in_this_method": false}, "notes_on_the_results": {"notes": ["Another cut of this face gives 0.52 J/m².", "The remaining notes are on the crystal's structure and ground state.", "The magnetic order is undecided, since the lowest states are too close to rank with confidence.", "Without a U, the gap in r²SCAN of a compound with moments on an open d shell can be several times too narrow."]}, "run_times": {"this_property": ["The learned potential PET-OMat, first guess at the structure, which DFT may not use (18 atoms): 10 s on 4 vCPUs (AMD EPYC).", "The learned potential PET-OMat, screening and relaxations of candidate slabs, 3 runs (at most 96 atoms): from 59 s (1 face) to 4.2 min (13 faces) on 16 vCPUs (Intel Xeon), summing to 7.2 min.", "r²SCAN relaxation in a fixed cell, 5 runs (spin-polarised, cell with vacuum, 5 steps): from 59 s (54 atoms, 28 k-points) to 4.2 min (54 atoms, 35 k-points) on 16 vCPUs, summing to 13 min.", "r²SCAN single point, 8 runs (spin-polarised): from 53 s (18 atoms, 980 k-points) to 5.0 min (36 atoms, 120 k-points, cell with vacuum) on 16 vCPUs, summing to 21 min.", "Together these used 11 vCPU-hours.", "These runs were for 5 cuts of its faces together."]}}